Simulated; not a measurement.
{"series": "Light impurities in Ta₂N, between the sites", "what_changes": "the guest", "about": "These values are gathered from the members' own records, and the series may have further members that aren't given here. A pair of members is compared in the methods that have both. The methods disagree on it if two put it in opposite orders, each by more than any stated margin, and it's otherwise too close to tell if one is within that margin. Signs are counted likewise. A percentage is null where the mean size is within the margin. Agreement between methods doesn't show that they're right.", "quantities": [{"quantity": "the static solution energy from the guest's element, in eV", "methods_and_checks": ["Calculated in VASP, in an ideal crystal, at r²SCAN's structures, which began from learned potentials' searches. The other methods are single points. We found no sound measurement for this sort of guest and host, so these values are unchecked."], "members": [{"member": "H", "note": "The guest's element is taken as H₂ gas.", "r²SCAN": 0.29, "r²SCAN+rVV10": 0.24, "PBEsol": 0.05, "RPBE": 0.43}, {"member": "He", "note": "The guest's element is taken as He gas.", "r²SCAN": 4.74, "r²SCAN+rVV10": 4.72, "PBEsol": 4.6, "RPBE": 4.9}, {"member": "B", "note": "The guest's element is taken as α-rhombohedral B. In its lowest form the guest has taken a host atom's site, and pushed that atom out. This crystal has empty places, and in the lowest interstitial at least one of its atoms has left its own site, which may take a high barrier. The values assume that such an atom stays near, though it may go off altogether and leave the guest with a vacancy. By the quicker settings, the guest in the undisturbed crystal lies about 0.2 eV higher, and would have a higher solution energy, a stronger binding to vacancies and perhaps a lower barrier, by up to that much. Its own record lists a doubt.", "r²SCAN": 0.11, "r²SCAN+rVV10": 0.1, "PBEsol": 0.2, "RPBE": 0.17}, {"member": "C", "note": "The guest's element is taken as diamond, which is not its standard state. In its lowest form the guest has taken a host atom's site, and pushed that atom out. This crystal has empty places, and in the lowest interstitial at least one of its atoms has left its own site, which may take a high barrier. The values assume that such an atom stays near, though it may go off altogether and leave the guest with a vacancy. By the quicker settings, the guest in the undisturbed crystal lies about 0.2 eV higher, and would have a higher solution energy, a stronger binding to vacancies and perhaps a lower barrier, by up to that much. Its own record lists a doubt.", "r²SCAN": -0.35, "r²SCAN+rVV10": -0.36, "PBEsol": -0.3, "RPBE": -0.24}, {"member": "O", "note": "The guest's element is taken as O₂ gas.", "r²SCAN": -1.78, "r²SCAN+rVV10": -1.93, "PBEsol": -1.8, "RPBE": -1.06}, {"member": "F", "note": "The guest's element is taken as F₂ gas.", "r²SCAN": -0.44, "r²SCAN+rVV10": -0.53, "PBEsol": -0.07, "RPBE": 0.31}, {"member": "P", "note": "The guest's element is taken as P₂ gas, which is not its standard state. In its lowest form the guest has taken a host atom's site, and pushed that atom out. This crystal has empty places, and in the lowest interstitial at least one of its atoms has left its own site, which may take a high barrier. The values assume that such an atom stays near, though it may go off altogether and leave the guest with a vacancy. By the quicker settings, the guest in the undisturbed crystal lies about 0.8 eV higher, and would have a higher solution energy, a stronger binding to vacancies and perhaps a lower barrier, by up to that much. Its own record lists a doubt.", "r²SCAN": 1.36, "r²SCAN+rVV10": 1.2, "PBEsol": 1.13, "RPBE": 1.67}, {"member": "S", "note": "The guest's element is taken as S₂ gas, which is not its standard state. In its lowest form the guest has taken a host atom's site, and pushed that atom out. This crystal has empty places, and in the lowest interstitial at least one of its atoms has left its own site, which may take a high barrier. The values assume that such an atom stays near, though it may go off altogether and leave the guest with a vacancy. By the quicker settings, the guest in the undisturbed crystal lies about 0.4 eV higher, and would have a higher solution energy, a stronger binding to vacancies and perhaps a lower barrier, by up to that much. Its own record lists a doubt.", "r²SCAN": 2.15, "r²SCAN+rVV10": 1.97, "PBEsol": 1.73, "RPBE": 2.45}, {"member": "Cl", "note": "The guest's element is taken as Cl₂ gas. In its lowest form the guest has taken a host atom's site, and pushed that atom out. This crystal has empty places, and in the lowest interstitial at least one of its atoms has left its own site, which may take a high barrier. The values assume that such an atom stays near, though it may go off altogether and leave the guest with a vacancy. Its own record lists a doubt.", "r²SCAN": 5.33, "r²SCAN+rVV10": 5.15, "PBEsol": 4.92, "RPBE": 5.67}, {"member": "Ar", "note": "The guest's element is taken as Ar gas. This crystal has empty places, and in the lowest interstitial at least one of its atoms has left its own site, which may take a high barrier. By the quicker settings, the guest in the undisturbed crystal lies about 0.1 eV higher, and would have a higher solution energy, a stronger binding to vacancies and perhaps a lower barrier, by up to that much. Its own record lists a doubt.", "r²SCAN": 11.81, "r²SCAN+rVV10": 11.65, "PBEsol": 11.54, "RPBE": 12.1}, {"member": "Br", "note": "The guest's element is taken as Br₂ gas, which is not its standard state. This crystal has empty places, and in the lowest interstitial at least one of its atoms has left its own site, which may take a high barrier. By the quicker settings, the guest in the undisturbed crystal lies about 0.2 eV higher, and would have a higher solution energy, a stronger binding to vacancies and perhaps a lower barrier, by up to that much. Its own record lists a doubt.", "r²SCAN": 7.61, "r²SCAN+rVV10": 7.44, "PBEsol": 7.3, "RPBE": 7.86}, {"member": "I", "note": "The guest's element is taken as I₂ gas, which is not its standard state. This crystal has empty places, and in the lowest interstitial at least one of its atoms has left its own site, which may take a high barrier. By the quicker settings, the guest in the undisturbed crystal lies about 1.0 eV higher, and would have a higher solution energy, a stronger binding to vacancies and perhaps a lower barrier, by up to that much. Its own record lists a doubt.", "r²SCAN": 10.62, "r²SCAN+rVV10": 10.42, "PBEsol": 10.07, "RPBE": 10.58}], "agreement": {"margin": 0.03, "all methods": {"on_each_member's_sign": {"agree": 11, "disagree": 1}, "on_each_pair's_order": {"agree": 63, "disagree": 3}}, "r²SCAN+rVV10 against r²SCAN": {"on_each_member's_sign": {"agree": 12, "disagree": 0}, "on_each_pair's_order": {"agree": 66, "disagree": 0}, "mean_difference": -0.115, "mean_absolute_difference_as_percent_of_the_mean_size": 3.0, "mean_absolute_difference_in_changes_between_members_as_percent_of_their_mean_size": 1.6}, "PBEsol against r²SCAN": {"on_each_member's_sign": {"agree": 12, "disagree": 0}, "on_each_pair's_order": {"agree": 64, "disagree": 2}, "mean_difference": -0.173, "mean_absolute_difference_as_percent_of_the_mean_size": 6.7, "mean_absolute_difference_in_changes_between_members_as_percent_of_their_mean_size": 5.7}, "RPBE against r²SCAN": {"on_each_member's_sign": {"agree": 11, "disagree": 1}, "on_each_pair's_order": {"agree": 64, "disagree": 2}, "mean_difference": 0.283, "mean_absolute_difference_as_percent_of_the_mean_size": 7.4, "mean_absolute_difference_in_changes_between_members_as_percent_of_their_mean_size": 5.1}}}, {"quantity": "the static migration barrier in the easiest direction, in eV", "methods_and_checks": [{"for": ["H"], "about": "Calculated in VASP, in an ideal crystal, at r²SCAN's structures, which began from learned potentials' searches. The other methods are single points. A check against measurements of hydrogen in compounds had too few cases for a verdict."}, {"for": ["He", "F", "P", "S", "Cl", "Ar", "Br", "I"], "about": "Calculated in VASP, in an ideal crystal, at r²SCAN's structures, which began from learned potentials' searches. The other methods are single points. We found no sound measurement for this sort of guest and host, so these values are unchecked."}, {"for": ["B", "C", "O"], "about": "Calculated in VASP, in an ideal crystal, at r²SCAN's structures, which began from learned potentials' searches. The other methods are single points. A check against measurements of B, C, N or O in compounds had too few cases for a verdict."}], "members": [{"member": "H", "r²SCAN": 0.45, "r²SCAN+rVV10": 0.47, "PBEsol": 0.54, "RPBE": 0.44}, {"member": "He", "note": "With vacancies in equilibrium, r²SCAN has at most about 10^-9 of the guests as interstitials at 400 °C.", "r²SCAN": 0.36, "r²SCAN+rVV10": 0.36, "PBEsol": 0.25, "RPBE": 0.24}, {"member": "B", "note": "In its lowest form the guest has taken a host atom's site, and pushed that atom out. This crystal has empty places, and in the lowest interstitial at least one of its atoms has left its own site, which may take a high barrier. The values assume that such an atom stays near, though it may go off altogether and leave the guest with a vacancy. By the quicker settings, the guest in the undisturbed crystal lies about 0.2 eV higher, and would have a higher solution energy, a stronger binding to vacancies and perhaps a lower barrier, by up to that much. Its own record lists a doubt.", "r²SCAN": 3.0, "r²SCAN+rVV10": 3.01, "PBEsol": 2.96, "RPBE": 2.86}, {"member": "C", "note": "In its lowest form the guest has taken a host atom's site, and pushed that atom out. This crystal has empty places, and in the lowest interstitial at least one of its atoms has left its own site, which may take a high barrier. The values assume that such an atom stays near, though it may go off altogether and leave the guest with a vacancy. By the quicker settings, the guest in the undisturbed crystal lies about 0.2 eV higher, and would have a higher solution energy, a stronger binding to vacancies and perhaps a lower barrier, by up to that much. Its own record lists a doubt.", "r²SCAN": 3.2, "r²SCAN+rVV10": 3.22, "PBEsol": 3.3, "RPBE": 3.08}, {"member": "O", "r²SCAN": 1.25, "r²SCAN+rVV10": 1.3, "PBEsol": 1.44, "RPBE": 1.13}, {"member": "F", "note": "With vacancies in equilibrium, r²SCAN has at most about 10^-1 of the guests as interstitials at 400 °C.", "r²SCAN": 0.95, "r²SCAN+rVV10": 0.96, "PBEsol": 0.83, "RPBE": 0.79}, {"member": "P", "note": "In its lowest form the guest has taken a host atom's site, and pushed that atom out. This crystal has empty places, and in the lowest interstitial at least one of its atoms has left its own site, which may take a high barrier. The values assume that such an atom stays near, though it may go off altogether and leave the guest with a vacancy. By the quicker settings, the guest in the undisturbed crystal lies about 0.8 eV higher, and would have a higher solution energy, a stronger binding to vacancies and perhaps a lower barrier, by up to that much. Its own record lists a doubt.", "r²SCAN": 2.63, "r²SCAN+rVV10": 2.61, "PBEsol": 2.62, "RPBE": 2.5}, {"member": "S", "note": "In its lowest form the guest has taken a host atom's site, and pushed that atom out. This crystal has empty places, and in the lowest interstitial at least one of its atoms has left its own site, which may take a high barrier. The values assume that such an atom stays near, though it may go off altogether and leave the guest with a vacancy. By the quicker settings, the guest in the undisturbed crystal lies about 0.4 eV higher, and would have a higher solution energy, a stronger binding to vacancies and perhaps a lower barrier, by up to that much. With vacancies in equilibrium, r²SCAN has at most about 10^-4 of the guests as interstitials at 400 °C. Its own record lists a doubt.", "r²SCAN": 1.73, "r²SCAN+rVV10": 1.73, "PBEsol": 1.92, "RPBE": 1.72}, {"member": "Cl", "note": "In its lowest form the guest has taken a host atom's site, and pushed that atom out. This crystal has empty places, and in the lowest interstitial at least one of its atoms has left its own site, which may take a high barrier. The values assume that such an atom stays near, though it may go off altogether and leave the guest with a vacancy. With vacancies in equilibrium, r²SCAN has at most about 10^-18 of the guests as interstitials at 400 °C. Its own record lists a doubt.", "r²SCAN": 0.55, "r²SCAN+rVV10": 0.56, "PBEsol": 0.73, "RPBE": 0.55}, {"member": "Ar", "note": "This crystal has empty places, and in the lowest interstitial at least one of its atoms has left its own site, which may take a high barrier. By the quicker settings, the guest in the undisturbed crystal lies about 0.1 eV higher, and would have a higher solution energy, a stronger binding to vacancies and perhaps a lower barrier, by up to that much. With vacancies in equilibrium, r²SCAN has at most about 10^-29 of the guests as interstitials at 400 °C. Its own record lists a doubt.", "r²SCAN": 0.99, "r²SCAN+rVV10": 0.99, "PBEsol": 0.67, "RPBE": 0.85}, {"member": "Br", "note": "This crystal has empty places, and in the lowest interstitial at least one of its atoms has left its own site, which may take a high barrier. By the quicker settings, the guest in the undisturbed crystal lies about 0.2 eV higher, and would have a higher solution energy, a stronger binding to vacancies and perhaps a lower barrier, by up to that much. With vacancies in equilibrium, r²SCAN has at most about 10^-25 of the guests as interstitials at 400 °C. Its own record lists a doubt.", "r²SCAN": 0.65, "r²SCAN+rVV10": 0.63, "PBEsol": 0.53, "RPBE": 0.58}, {"member": "I", "note": "This crystal has empty places, and in the lowest interstitial at least one of its atoms has left its own site, which may take a high barrier. By the quicker settings, the guest in the undisturbed crystal lies about 1.0 eV higher, and would have a higher solution energy, a stronger binding to vacancies and perhaps a lower barrier, by up to that much. With vacancies in equilibrium, r²SCAN has at most about 10^-35 of the guests as interstitials at 400 °C. Its own record lists a doubt.", "r²SCAN": 1.44, "r²SCAN+rVV10": 1.44, "PBEsol": 1.32, "RPBE": 1.29}], "agreement": {"margin": 0.03, "all methods": {"on_each_member's_sign": {"agree": 12, "disagree": 0}, "on_each_pair's_order": {"agree": 61, "disagree": 4, "too_close_to_tell": 1}}, "r²SCAN+rVV10 against r²SCAN": {"on_each_member's_sign": {"agree": 12, "disagree": 0}, "on_each_pair's_order": {"agree": 65, "disagree": 0, "too_close_to_tell": 1}, "mean_difference": 0.00667, "mean_absolute_difference_as_percent_of_the_mean_size": 0.9, "mean_absolute_difference_in_changes_between_members_as_percent_of_their_mean_size": 1.8}, "PBEsol against r²SCAN": {"on_each_member's_sign": {"agree": 12, "disagree": 0}, "on_each_pair's_order": {"agree": 61, "disagree": 4, "too_close_to_tell": 1}, "mean_difference": -0.0075, "mean_absolute_difference_as_percent_of_the_mean_size": 9.2, "mean_absolute_difference_in_changes_between_members_as_percent_of_their_mean_size": 16.1}, "RPBE against r²SCAN": {"on_each_member's_sign": {"agree": 12, "disagree": 0}, "on_each_pair's_order": {"agree": 65, "disagree": 0, "too_close_to_tell": 1}, "mean_difference": -0.0975, "mean_absolute_difference_as_percent_of_the_mean_size": 6.8, "mean_absolute_difference_in_changes_between_members_as_percent_of_their_mean_size": 5.7}}}, {"quantity": "log₁₀ of a lone interstitial's diffusivity in m²/s, in the fastest direction at 400 °C, by transition-state theory with the guest's own vibrations", "methods_and_checks": [{"for": ["H"], "about": "Calculated in VASP, in an ideal crystal, at r²SCAN's structures, which began from learned potentials' searches. The other methods are single points. A check against measurements of hydrogen in compounds had too few cases for a verdict."}, {"for": ["He", "F", "P", "S", "Cl", "Ar", "Br", "I"], "about": "Calculated in VASP, in an ideal crystal, at r²SCAN's structures, which began from learned potentials' searches. The other methods are single points. We found no sound measurement for this sort of guest and host, so these values are unchecked."}, {"for": ["B", "C", "O"], "about": "Calculated in VASP, in an ideal crystal, at r²SCAN's structures, which began from learned potentials' searches. The other methods are single points. A check against measurements of B, C, N or O in compounds had too few cases for a verdict."}], "members": [{"member": "H", "r²SCAN": -10.3, "r²SCAN+rVV10": -10.5, "PBEsol": -11.0, "RPBE": -10.2}, {"member": "He", "note": "With vacancies in equilibrium, r²SCAN has at most about 10^-9 of the guests as interstitials at 400 °C.", "r²SCAN": -8.5, "r²SCAN+rVV10": -8.6, "PBEsol": -8.3, "RPBE": -8.1}, {"member": "B", "note": "In its lowest form the guest has taken a host atom's site, and pushed that atom out. This crystal has empty places, and in the lowest interstitial at least one of its atoms has left its own site, which may take a high barrier. The values assume that such an atom stays near, though it may go off altogether and leave the guest with a vacancy. By the quicker settings, the guest in the undisturbed crystal lies about 0.2 eV higher, and would have a higher solution energy, a stronger binding to vacancies and perhaps a lower barrier, by up to that much. Its own record lists a doubt.", "r²SCAN": -29.1, "r²SCAN+rVV10": -29.2, "PBEsol": -28.8, "RPBE": -28.0}, {"member": "C", "note": "In its lowest form the guest has taken a host atom's site, and pushed that atom out. This crystal has empty places, and in the lowest interstitial at least one of its atoms has left its own site, which may take a high barrier. The values assume that such an atom stays near, though it may go off altogether and leave the guest with a vacancy. By the quicker settings, the guest in the undisturbed crystal lies about 0.2 eV higher, and would have a higher solution energy, a stronger binding to vacancies and perhaps a lower barrier, by up to that much. Its own record lists a doubt.", "r²SCAN": -31.1, "r²SCAN+rVV10": -31.3, "PBEsol": -31.9, "RPBE": -30.3}, {"member": "O", "r²SCAN": -15.9, "r²SCAN+rVV10": -16.2, "PBEsol": -17.2, "RPBE": -15.1}, {"member": "F", "note": "With vacancies in equilibrium, r²SCAN has at most about 10^-1 of the guests as interstitials at 400 °C.", "r²SCAN": -13.5, "r²SCAN+rVV10": -13.5, "PBEsol": -12.6, "RPBE": -12.3}, {"member": "P", "note": "In its lowest form the guest has taken a host atom's site, and pushed that atom out. This crystal has empty places, and in the lowest interstitial at least one of its atoms has left its own site, which may take a high barrier. The values assume that such an atom stays near, though it may go off altogether and leave the guest with a vacancy. By the quicker settings, the guest in the undisturbed crystal lies about 0.8 eV higher, and would have a higher solution energy, a stronger binding to vacancies and perhaps a lower barrier, by up to that much. Its own record lists a doubt.", "r²SCAN": -26.3, "r²SCAN+rVV10": -26.2, "PBEsol": -26.3, "RPBE": -25.4}, {"member": "S", "note": "In its lowest form the guest has taken a host atom's site, and pushed that atom out. This crystal has empty places, and in the lowest interstitial at least one of its atoms has left its own site, which may take a high barrier. The values assume that such an atom stays near, though it may go off altogether and leave the guest with a vacancy. By the quicker settings, the guest in the undisturbed crystal lies about 0.4 eV higher, and would have a higher solution energy, a stronger binding to vacancies and perhaps a lower barrier, by up to that much. With vacancies in equilibrium, r²SCAN has at most about 10^-4 of the guests as interstitials at 400 °C. Its own record lists a doubt.", "r²SCAN": -19.1, "r²SCAN+rVV10": -19.1, "PBEsol": -20.7, "RPBE": -19.1}, {"member": "Cl", "note": "In its lowest form the guest has taken a host atom's site, and pushed that atom out. This crystal has empty places, and in the lowest interstitial at least one of its atoms has left its own site, which may take a high barrier. The values assume that such an atom stays near, though it may go off altogether and leave the guest with a vacancy. With vacancies in equilibrium, r²SCAN has at most about 10^-18 of the guests as interstitials at 400 °C. Its own record lists a doubt.", "r²SCAN": -11.1, "r²SCAN+rVV10": -11.2, "PBEsol": -12.4, "RPBE": -11.0}, {"member": "Ar", "note": "This crystal has empty places, and in the lowest interstitial at least one of its atoms has left its own site, which may take a high barrier. By the quicker settings, the guest in the undisturbed crystal lies about 0.1 eV higher, and would have a higher solution energy, a stronger binding to vacancies and perhaps a lower barrier, by up to that much. With vacancies in equilibrium, r²SCAN has at most about 10^-29 of the guests as interstitials at 400 °C. Its own record lists a doubt.", "r²SCAN": -14.6, "r²SCAN+rVV10": -14.5, "PBEsol": -12.1, "RPBE": -13.5}, {"member": "Br", "note": "This crystal has empty places, and in the lowest interstitial at least one of its atoms has left its own site, which may take a high barrier. By the quicker settings, the guest in the undisturbed crystal lies about 0.2 eV higher, and would have a higher solution energy, a stronger binding to vacancies and perhaps a lower barrier, by up to that much. With vacancies in equilibrium, r²SCAN has at most about 10^-25 of the guests as interstitials at 400 °C. Its own record lists a doubt.", "r²SCAN": -12.5, "r²SCAN+rVV10": -12.3, "PBEsol": -11.5, "RPBE": -11.9}, {"member": "I", "note": "This crystal has empty places, and in the lowest interstitial at least one of its atoms has left its own site, which may take a high barrier. By the quicker settings, the guest in the undisturbed crystal lies about 1.0 eV higher, and would have a higher solution energy, a stronger binding to vacancies and perhaps a lower barrier, by up to that much. With vacancies in equilibrium, r²SCAN has at most about 10^-35 of the guests as interstitials at 400 °C. Its own record lists a doubt.", "r²SCAN": -18.4, "r²SCAN+rVV10": -18.4, "PBEsol": -17.5, "RPBE": -17.3}], "agreement": {"margin": 0.3, "all methods": {"on_each_member's_sign": {"agree": 12, "disagree": 0}, "on_each_pair's_order": {"agree": 61, "disagree": 2, "too_close_to_tell": 3}}, "r²SCAN+rVV10 against r²SCAN": {"on_each_member's_sign": {"agree": 12, "disagree": 0}, "on_each_pair's_order": {"agree": 66, "disagree": 0}, "mean_difference": -0.05, "mean_absolute_difference_as_percent_of_the_mean_size": 0.7, "mean_absolute_difference_in_changes_between_members_as_percent_of_their_mean_size": 2.0}, "PBEsol against r²SCAN": {"on_each_member's_sign": {"agree": 12, "disagree": 0}, "on_each_pair's_order": {"agree": 61, "disagree": 2, "too_close_to_tell": 3}, "mean_difference": 0.00833, "mean_absolute_difference_as_percent_of_the_mean_size": 5.5, "mean_absolute_difference_in_changes_between_members_as_percent_of_their_mean_size": 16.2}, "RPBE against r²SCAN": {"on_each_member's_sign": {"agree": 12, "disagree": 0}, "on_each_pair's_order": {"agree": 66, "disagree": 0}, "mean_difference": 0.683, "mean_absolute_difference_as_percent_of_the_mean_size": 3.9, "mean_absolute_difference_in_changes_between_members_as_percent_of_their_mean_size": 5.9}}}]}